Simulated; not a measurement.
{"formula": "ZrAu2", "space_group": "I4/mmm", "property": "relaxed structure and ground state", "method": {"name": "PBEsol", "program": "dft", "in_general": "The crystal is relaxed with density functional theory in a plane-wave PAW code, using PBEsol, a GGA functional, with spin. DFT starts from a learned potential's guess (PET-MAD or PET-OMat) where that lies near the starting structure, and from the starting structure too where the guess goes far. A few collinear magnetic orders are tried wherever a moment survives, and the relaxation keeps the starting symmetry unless such an order lowers it. All this is at 0 K, for perfectly ordered crystals, without zero-point energy, spin–orbit coupling, a Hubbard U or long-range dispersion forces."}, "structure": {"cell": {"a": 3.542, "c": 8.73}, "sites": [["Zr", "2a", 0, 0, 0], ["Au", "4e", 0, 0, 0.3313]], "relaxed_in": "PBEsol", "starting_structure": "a calculated one from the Materials Project", "before_relaxation": {"space_group": "I4/mmm", "cell": {"a": 3.57, "c": 8.831}, "sites": [["Zr", "2a", 0, 0, 0], ["Au", "4e", 0, 0, 0.3317]]}}, "values": {"volume_Å3_per_atom": 18.26, "density_g_per_cm3": 14.71, "formation_energy_eV_per_atom": -0.641, "band_gap_eV": 0.0, "magnetic_order": "none"}, "notes_on_the_results": {"notes": ["Relaxed ZrAu₂: space group I4/mmm, 3 atoms in the primitive cell, 18.26 Å³ per atom, 14.71 g/cm³", "Neighbours: Zr has 10 Au (2 at 2.89 and 8 at 2.91 Å) and 4 Zr at 3.54 Å. Au has 5 Au (4 at 2.88 and 1 at 2.94 Å) and 5 Zr (1 at 2.89 and 4 at 2.91 Å).", "Formation energy: −0.641 eV per atom, from hcp Zr (space group P6_3/mmc) and fcc Au (space group Fm-3m).", "Magnetism: no moments. No lower state came from starting with parallel or opposed spins.", "Band gap (PBEsol): none, so it is a metal. The density of states at the Fermi level, averaged over about 0.1 eV, is 0.56 per eV per atom."]}, "run_times": {"this_calculation": ["PBEsol single point, 8 runs: from 3 s (3 atoms, 576 k-points, light settings) to 9 s (6 atoms, 288 k-points, spin-polarised, light settings) on 4 vCPUs (AMD EPYC), summing to 43 s.", "PBEsol relaxation, 2 runs (3 atoms): 6 s (600 k-points, 6 steps) and 12 s (4,000 k-points, 5 steps) on 4 vCPUs (AMD EPYC).", "PBEsol single point with band energies (3 atoms, 864 k-points, bands at 348 k-points): 7 s on 4 vCPUs (AMD EPYC).", "Together these used 4.5 vCPU-minutes."]}}